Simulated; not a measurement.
{"material": "Ag(001) on Al-ended Ti₂AlN(0001) (211 MAX structure)", "family": "metal films on conducting carbides and nitrides", "design": {"metal": "Ag(001)", "substrate": "Ti2AlN(0001):Al"}, "interface": "Ag(001) on Al-ended Ti₂AlN(0001) (211 MAX structure)", "metal_structure": "fcc", "model": "A clean film on a clean face, at 0 K. It is strained to a common cell with at least six of its atoms to a layer, and never to a smaller one or a multiple of that, even where the two lattices match, so it usually meets the face at many different sites. The work of adhesion is the work to part them, or twice the metal's surface energy if that is less. The contact angle follows from it by the Young–Dupré equation.", "method": "r²SCAN+rVV10 with PAW at 450 eV, in the DFT code. The learned potential PET-MAD searched for the face's reconstruction and the film's placing, and DFT relaxed the lowest that it found, with the ceramic's lower half held and the film's outer layers rigid. There is no dipole correction. Each material's crystal and surface energy, and an insulator's band edges, were calculated once beforehand, and aren't among this design's timed runs.", "check_against_measurements": {"summary": "The work of adhesion was compared with published wetting, mostly read at second hand (Samsonov 1980, Xiao 1996, Nicholas 1998, Frage 2002, and others). Nearly all is of liquid drops, whose works were divided by 0.78, the median ratio of the liquids' measured tensions to the calculated surface energies. Only six pairs on these crystals were scored, too few for a verdict. Changes between Ag, Cu, Co and Ni on TiN were 0.89 J/m² off, against 1.68 for predicting none. The one change of substrate was 2.7 J/m² off, against a single doubtful angle for Co on ZrN, so the least change is supported only for a change of metal. On TiN and TiC, Ag, Cu, Co and Sn came out 0.5 to 1.2 J/m² too high. Pairs that reacted in the laboratory or were disputed were left out, though some are allowed here, such as Co on TiC. The angle was not scored, and the height is unchecked. Those six are all on the rock salt structure. Two that were found later, Cu on Mo₂C and Ag on Ti₂SnC, were missed by 0.1 and 0.2 J/m². The second was calculated to wet fully, so its value is just twice silver's surface energy. The other structures are unchecked, as are films of Sb, Bi and compounds.", "properties": {"work of adhesion": {"bar": "missed, with an error in a change of 1.30 J/m² where at most 0.45 was allowed, on 4 independent changes where 8 were needed", "least_change_taken_as_resolved": "1.5 J/m²"}}}, "warnings": ["This face's ending names its highest atoms, or an ionic crystal's highest cation, which needn't make up its whole outer plane."], "work_of_adhesion_J_per_m2": 2.35, "work_to_part_J_per_m2": 2.35, "work_to_part_before_sides_relax_J_per_m2": 2.56, "work_to_part_by_PET_MAD_J_per_m2": 1.9, "given_back_as_sides_relax_J_per_m2": {"film": 0.17, "ceramic": 0.04}, "contact_angle_degrees": 35, "metal_surface_energy_J_per_m2": 1.29, "ceramic_surface_energy_mean_of_both_faces_J_per_m2": 2.55, "first_layer_above_highest_ceramic_atom_angstrom": 2.09, "first_layer_to_nearest_ceramic_atom": {"Ag–Al": {"least_angstrom": 2.55, "mean_angstrom": 2.62, "film_atoms": 11, "film_atoms_near_the_least": 11, "near_means_within_angstrom": 0.35}, "Ag–Ti": {"least_angstrom": 4.32, "mean_angstrom": 4.47, "film_atoms": 11, "film_atoms_near_the_least": 10, "near_means_within_angstrom": 0.35}, "Ag–N": {"least_angstrom": 5.57, "mean_angstrom": 5.68, "film_atoms": 11, "film_atoms_near_the_least": 11, "near_means_within_angstrom": 0.35}}, "in_the_top_angstrom_of_a_cell_of_the_bare_face": "1 Al", "area_angstrom2": 91.7, "film_principal_strains": [0.0309, -0.026], "angle_as_laid_between_film_shortest_in_plane_bond_and_face_shortest_repeat_degrees": 13.9, "k_mesh": [3, 3, 1], "crystals": ["Ti₂AlN is indexed in P63/mmc, with a = 2.971 Å, c = 13.601 Å, as DFT relaxed it. It started from the Materials Project's entry mp-4978, which PET-MAD relaxed first."], "structure_relaxed_by_PET_MAD": {"cell_angstrom": [[-4.456, 7.719, 0.0], [-7.427, -7.719, 0.0], [0.0, 0.0, 30.845]], "elements": ["Al", "Al", "Al", "Al", "Al", "Al", "Al", "Al", "Al", "Al", "Al", "Al", "Ti", "Ti", "Ti", "Ti", "Ti", "Ti", "Ti", "Ti", "Ti", "Ti", "Ti", "Ti", "N", "N", "N", "N", "N", "N", "N", "N", "N", "N", "N", "N", "Ti", "Ti", "Ti", "Ti", "Ti", "Ti", "Ti", "Ti", "Ti", "Ti", "Ti", "Ti", "Al", "Al", "Al", "Al", "Al", "Al", "Al", "Al", "Al", "Al", "Al", "Al", "Ti", "Ti", "Ti", "Ti", "Ti", "Ti", "Ti", "Ti", "Ti", "Ti", "Ti", "Ti", "N", "N", "N", "N", "N", "N", "N", "N", "N", "N", "N", "N", "Ti", "Ti", "Ti", "Ti", "Ti", "Ti", "Ti", "Ti", "Ti", "Ti", "Ti", "Ti", "Ag", "Ag", "Ag", "Ag", "Ag", "Ag", "Ag", "Ag", "Ag", "Ag", "Ag", "Ag", "Ag", "Ag", "Ag", "Ag", "Ag", "Ag", "Ag", "Ag", "Ag", "Ag", "Ag", "Ag", "Ag", "Ag", "Ag", "Ag", "Ag", "Ag", "Ag", "Ag", "Ag", "Ag", "Ag", "Ag", "Ag", "Ag", "Ag", "Ag", "Ag", "Ag", "Ag", "Ag"], "positions_angstrom": [[-8.938, -1.617, 16.817], [-7.423, 0.84, 16.776], [-5.849, 3.364, 16.809], [-7.375, -4.209, 16.823], [-6.05, -1.746, 16.75], [-4.48, 0.752, 16.848], [-2.896, 3.452, 16.846], [-10.38, 0.928, 16.892], [-4.396, -4.27, 16.759], [-3.033, -1.793, 16.802], [-1.498, 0.833, 16.916], [-4.474, 6.003, 16.82], [-7.435, -0.852, 14.578], [-5.937, 1.708, 14.598], [-4.45, 4.286, 14.61], [-5.942, -3.432, 14.589], [-4.466, -0.87, 14.602], [-2.973, 1.711, 14.632], [-8.912, -3.417, 14.621], [-8.916, 1.718, 14.606], [-7.416, 4.279, 14.591], [-1.493, -0.858, 14.629], [-7.434, -6.0, 14.636], [-10.402, -0.843, 14.614], [-8.921, 0.004, 13.426], [-7.426, 2.566, 13.43], [-5.937, 5.148, 13.441], [-7.431, -2.573, 13.425], [-5.943, -0.003, 13.423], [-4.452, 2.57, 13.442], [-10.4, -2.566, 13.445], [-5.949, -5.148, 13.438], [-4.453, -2.578, 13.427], [-2.975, -0.002, 13.449], [-8.917, -5.143, 13.459], [-7.436, -7.715, 13.453], [-8.921, -1.719, 12.264], [-7.43, 0.857, 12.258], [-5.937, 3.428, 12.265], [-7.436, -4.295, 12.27], [-5.942, -1.72, 12.256], [-4.451, 0.856, 12.268], [-2.97, 3.428, 12.276], [-10.409, 0.857, 12.271], [-4.458, -4.294, 12.261], [-2.967, -1.716, 12.267], [-1.489, 0.857, 12.282], [-4.459, 6.005, 12.274], [-7.427, -0.858, 10.035], [-5.942, 1.715, 10.035], [-4.456, 4.288, 10.035], [-5.942, -3.431, 10.035], [-4.456, -0.858, 10.035], [-2.971, 1.715, 10.035], [-8.913, -3.431, 10.035], [-8.913, 1.715, 10.035], [-7.427, 4.288, 10.035], [-1.485, -0.858, 10.035], [-7.427, -6.004, 10.035], [-10.398, -0.858, 10.035], [-8.915, -1.714, 7.791], [-7.429, 0.859, 7.791], [-5.944, 3.432, 7.791], [-7.429, -4.287, 7.791], [-5.944, -1.714, 7.791], [-4.458, 0.859, 7.791], [-2.973, 3.432, 7.791], [-10.4, 0.859, 7.791], [-4.458, -4.287, 7.791], [-2.973, -1.714, 7.791], [-1.487, 0.859, 7.791], [-4.458, 6.005, 7.791], [-8.915, 0.002, 6.629], [-7.43, 2.575, 6.629], [-5.944, 5.148, 6.629], [-7.43, -2.571, 6.629], [-5.944, 0.002, 6.629], [-4.459, 2.575, 6.629], [-2.973, 5.148, 6.629], [-5.944, -5.144, 6.629], [-4.459, -2.571, 6.629], [-2.973, 0.002, 6.629], [-1.488, 2.575, 6.629], [-0.002, 0.002, 6.629], [-7.429, -0.856, 5.5], [-5.944, 1.717, 5.5], [-4.458, 4.29, 5.5], [-5.944, -3.429, 5.5], [-4.458, -0.856, 5.5], [-2.973, 1.717, 5.5], [-8.915, -3.429, 5.5], [-8.915, 1.717, 5.5], [-7.429, 4.29, 5.5], [-1.487, -0.856, 5.5], [-7.429, -6.002, 5.5], [-10.4, -0.856, 5.5], [-11.423, -0.401, 19.08], [-6.737, 6.854, 19.096], [-7.025, 4.039, 18.987], [-9.657, 3.105, 19.158], [-12.295, 2.26, 19.071], [-15.061, 1.792, 18.998], [-9.505, 6.095, 19.093], [-12.379, 5.154, 19.027], [-11.504, -3.244, 18.994], [-10.445, 8.977, 19.014], [-8.708, 0.284, 19.037], [-9.859, -1.452, 21.168], [-12.767, -2.089, 21.24], [-4.872, 2.834, 21.194], [-7.688, 2.124, 21.173], [-10.484, 1.347, 21.234], [-13.304, 0.733, 21.259], [-8.207, 4.953, 21.304], [-11.054, 4.204, 21.291], [-13.917, 3.517, 21.121], [-8.686, 7.797, 21.197], [-11.486, 7.035, 21.15], [-11.63, -0.34, 23.307], [-7.039, 6.677, 23.307], [-6.499, 3.87, 23.307], [-9.335, 3.168, 23.307], [-12.171, 2.467, 23.307], [-15.006, 1.765, 23.307], [-9.875, 5.975, 23.307], [-12.711, 5.274, 23.307], [-11.09, -3.147, 23.307], [-10.415, 8.782, 23.307], [-8.795, 0.362, 23.307], [-9.942, -1.393, 25.345], [-12.778, -2.094, 25.345], [-4.811, 2.818, 25.345], [-7.647, 2.116, 25.345], [-10.482, 1.414, 25.345], [-13.318, 0.712, 25.345], [-8.187, 4.923, 25.345], [-11.023, 4.221, 25.345], [-13.859, 3.519, 25.345], [-8.727, 7.729, 25.345], [-11.563, 7.028, 25.345]]}, "structure_relaxed_by_DFT": {"cell_angstrom": [[-4.456, 7.719, 0.0], [-7.427, -7.719, 0.0], [0.0, 0.0, 30.845]], "elements": ["Al", "Al", "Al", "Al", "Al", "Al", "Al", "Al", "Al", "Al", "Al", "Al", "Ti", "Ti", "Ti", "Ti", "Ti", "Ti", "Ti", "Ti", "Ti", "Ti", "Ti", "Ti", "N", "N", "N", "N", "N", "N", "N", "N", "N", "N", "N", "N", "Ti", "Ti", "Ti", "Ti", "Ti", "Ti", "Ti", "Ti", "Ti", "Ti", "Ti", "Ti", "Al", "Al", "Al", "Al", "Al", "Al", "Al", "Al", "Al", "Al", "Al", "Al", "Ti", "Ti", "Ti", "Ti", "Ti", "Ti", "Ti", "Ti", "Ti", "Ti", "Ti", "Ti", "N", "N", "N", "N", "N", "N", "N", "N", "N", "N", "N", "N", "Ti", "Ti", "Ti", "Ti", "Ti", "Ti", "Ti", "Ti", "Ti", "Ti", "Ti", "Ti", "Ag", "Ag", "Ag", "Ag", "Ag", "Ag", "Ag", "Ag", "Ag", "Ag", "Ag", "Ag", "Ag", "Ag", "Ag", "Ag", "Ag", "Ag", "Ag", "Ag", "Ag", "Ag", "Ag", "Ag", "Ag", "Ag", "Ag", "Ag", "Ag", "Ag", "Ag", "Ag", "Ag", "Ag", "Ag", "Ag", "Ag", "Ag", "Ag", "Ag", "Ag", "Ag", "Ag", "Ag"], "positions_angstrom": [[-8.973, -1.602, 16.838], [-7.442, 0.838, 16.767], [-5.809, 3.313, 16.819], [-7.371, -4.211, 16.818], [-6.098, -1.76, 16.746], [-4.487, 0.694, 16.855], [-2.872, 3.445, 16.847], [-10.392, 0.951, 16.901], [-4.408, -4.284, 16.742], [-3.058, -1.806, 16.795], [-1.507, 0.824, 16.886], [-4.527, 5.998, 16.814], [-7.445, -0.86, 14.568], [-5.945, 1.695, 14.593], [-4.459, 4.278, 14.604], [-5.946, -3.439, 14.574], [-4.476, -0.882, 14.582], [-2.992, 1.705, 14.63], [-8.919, -3.419, 14.614], [-8.925, 1.707, 14.594], [-7.418, 4.267, 14.588], [-1.507, -0.866, 14.616], [-7.446, -6.003, 14.628], [-10.416, -0.85, 14.608], [-8.931, -0.002, 13.424], [-7.432, 2.559, 13.426], [-5.942, 5.141, 13.436], [-7.437, -2.579, 13.42], [-5.95, -0.011, 13.418], [-4.46, 2.565, 13.439], [-10.407, -2.571, 13.444], [-5.956, -5.156, 13.433], [-4.455, -2.588, 13.42], [-2.984, -0.006, 13.444], [-8.927, -5.147, 13.459], [-7.446, -7.718, 13.452], [-8.926, -1.721, 12.26], [-7.436, 0.853, 12.253], [-5.943, 3.424, 12.26], [-7.442, -4.298, 12.265], [-5.947, -1.724, 12.248], [-4.458, 0.854, 12.262], [-2.975, 3.426, 12.273], [-10.415, 0.853, 12.265], [-4.462, -4.299, 12.254], [-2.971, -1.72, 12.261], [-1.496, 0.857, 12.277], [-4.463, 6.003, 12.271], [-7.427, -0.858, 10.035], [-5.942, 1.715, 10.035], [-4.456, 4.288, 10.035], [-5.942, -3.431, 10.035], [-4.456, -0.858, 10.035], [-2.971, 1.715, 10.035], [-8.913, -3.431, 10.035], [-8.913, 1.715, 10.035], [-7.427, 4.288, 10.035], [-1.485, -0.858, 10.035], [-7.427, -6.004, 10.035], [-10.398, -0.858, 10.035], [-8.915, -1.714, 7.791], [-7.429, 0.859, 7.791], [-5.944, 3.432, 7.791], [-7.429, -4.287, 7.791], [-5.944, -1.714, 7.791], [-4.458, 0.859, 7.791], [-2.973, 3.432, 7.791], [-10.4, 0.859, 7.791], [-4.458, -4.287, 7.791], [-2.973, -1.714, 7.791], [-1.487, 0.859, 7.791], [-4.458, 6.005, 7.791], [-8.915, 0.002, 6.629], [-7.43, 2.575, 6.629], [-5.944, 5.148, 6.629], [-7.43, -2.571, 6.629], [-5.944, 0.002, 6.629], [-4.459, 2.575, 6.629], [-2.973, 5.148, 6.629], [-5.944, -5.144, 6.629], [-4.459, -2.571, 6.629], [-2.973, 0.002, 6.629], [-1.488, 2.575, 6.629], [-0.002, 0.002, 6.629], [-7.429, -0.856, 5.5], [-5.944, 1.717, 5.5], [-4.458, 4.29, 5.5], [-5.944, -3.429, 5.5], [-4.458, -0.856, 5.5], [-2.973, 1.717, 5.5], [-8.915, -3.429, 5.5], [-8.915, 1.717, 5.5], [-7.429, 4.29, 5.5], [-1.487, -0.856, 5.5], [-7.429, -6.002, 5.5], [-10.4, -0.856, 5.5], [-11.289, -0.48, 19.053], [-6.575, 6.877, 19.012], [-7.122, 4.087, 18.893], [-9.733, 3.189, 19.124], [-12.279, 2.167, 19.004], [-15.044, 1.769, 18.965], [-9.37, 6.261, 18.987], [-12.259, 5.163, 18.98], [-11.651, -3.327, 18.918], [-10.439, 9.108, 18.96], [-8.666, 0.336, 19.039], [-9.793, -1.452, 21.13], [-12.742, -2.09, 21.181], [-4.852, 2.831, 21.155], [-7.683, 2.161, 21.101], [-10.468, 1.358, 21.162], [-13.278, 0.734, 21.202], [-8.216, 4.98, 21.222], [-11.061, 4.218, 21.262], [-13.903, 3.522, 21.005], [-8.645, 7.819, 21.137], [-11.424, 7.062, 21.064], [-11.618, -0.335, 23.212], [-7.026, 6.682, 23.212], [-6.486, 3.875, 23.212], [-9.322, 3.173, 23.212], [-12.158, 2.472, 23.212], [-14.994, 1.77, 23.212], [-9.862, 5.98, 23.212], [-12.698, 5.278, 23.212], [-11.078, -3.142, 23.212], [-10.402, 8.787, 23.212], [-8.782, 0.367, 23.212], [-9.93, -1.388, 25.249], [-12.766, -2.089, 25.249], [-4.798, 2.822, 25.249], [-7.634, 2.121, 25.249], [-10.47, 1.419, 25.249], [-13.306, 0.717, 25.249], [-8.174, 4.928, 25.249], [-11.01, 4.226, 25.249], [-13.846, 3.524, 25.249], [-8.714, 7.734, 25.249], [-11.55, 7.033, 25.249]]}, "run_times": ["search of a film's placings with PET-MAD (140 atoms): 42 s on 16 vCPUs (Intel Xeon).", "r²SCAN+rVV10 relaxation of a slab, 5 runs (44 to 140 atoms): 43 to 379 s each on 16 vCPUs (AMD EPYC)."]}